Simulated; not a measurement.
{"series": "A free film of polar orthorhombic (Pca2₁) Hf0.5Zr0.5O2 with (001) faces, with its lattice free, bare", "what_changes": "the thickness", "about": "These values are gathered from the members' own records, and the series may have further members that aren't given here. A pair of members is compared in the methods that have both. The methods disagree on it if two put it in opposite orders, each by more than any stated margin, and it's otherwise too close to tell if one is within that margin. Signs are counted likewise. A percentage is null where the mean size is within the margin. Agreement between methods doesn't show that they're right.", "quantities": [{"quantity": "the film's energy over the compound's usual crystal, in meV per cation", "methods_and_checks": ["Single points, in VASP unless another code is named, on r²SCAN+rVV10 structures that the learned potential PET-MAD searched, at 0 K with static nuclei. One-shot HSE06 is HSE06's energy and levels on r²SCAN+rVV10's orbitals, without self-consistency. r²SCAN+rVV10's bare surface energies, as means over Wulff shapes, against 17 measured on oxides, nearly all by calorimetry on powders: 28% off on average (our mark is 25%), and 7 are too large in size; the changes between them are 79% off (mark 50%), and 37 of 49 go the right way. This missed our marks. The measurements disagree too: monoclinic ZrO2 has 3.45 J/m² by its heat of solution (Radha et al., 2009), and 1.93 by that of adsorbing water (Drazin and Castro, 2015). r²SCAN+rVV10's shifts of the outer atoms, against 18 from diffraction on TiO2, Al2O3, MgO and ZnO: 64% off on average (our mark is 40%), and 12 are too large in size; 16 of 18 have the right sign. This missed our marks. A search with twice the effort, from another seed, found a lower form, by over 0.02 J/m², in 0 of 40 bare films that keep their phase. The largest gain was 0.00 J/m², or 0% of their mean surface energy. The records give the forms so found, but a film with no such start may have missed as much."], "members": [{"member": "2 layers", "note": "It has left its phase, as it was cut. DFT relaxed no start in that phase.", "r²SCAN+rVV10": 888.0, "r²SCAN": 712.9, "PBEsol": 668.0, "LDA": 857.3, "one-shot HSE06": 592.1, "HSE06": 593.1}, {"member": "4 layers", "note": "It has left its phase, as it was cut. DFT relaxed no start in that phase.", "r²SCAN+rVV10": 543.1, "r²SCAN": 448.5, "PBEsol": 420.9, "LDA": 519.4, "one-shot HSE06": 387.6, "HSE06": 387.5}, {"member": "6 layers", "note": "It has left its phase, as it was cut. DFT relaxed no start in that phase.", "r²SCAN+rVV10": 397.3, "r²SCAN": 333.0, "PBEsol": 311.3, "LDA": 378.9, "one-shot HSE06": 291.2, "HSE06": 290.8}, {"member": "8 layers", "note": "It has left its phase, as it was cut. DFT relaxed no start in that phase.", "r²SCAN+rVV10": 322.1, "r²SCAN": 273.2, "PBEsol": 255.8, "LDA": 308.6, "one-shot HSE06": 241.3, "HSE06": 240.6}], "agreement": {"margin": 8.0, "all methods": {"on_each_member's_sign": {"agree": 4, "disagree": 0}, "on_each_pair's_order": {"agree": 6, "disagree": 0}}, "r²SCAN against r²SCAN+rVV10": {"on_each_member's_sign": {"agree": 4, "disagree": 0}, "on_each_pair's_order": {"agree": 6, "disagree": 0}, "mean_difference": -95.7, "mean_absolute_difference_as_percent_of_the_mean_size": 17.8, "mean_absolute_difference_in_changes_between_members_as_percent_of_their_mean_size": 22.2}, "PBEsol against r²SCAN+rVV10": {"on_each_member's_sign": {"agree": 4, "disagree": 0}, "on_each_pair's_order": {"agree": 6, "disagree": 0}, "mean_difference": -124.0, "mean_absolute_difference_as_percent_of_the_mean_size": 23.0, "mean_absolute_difference_in_changes_between_members_as_percent_of_their_mean_size": 27.0}, "LDA against r²SCAN+rVV10": {"on_each_member's_sign": {"agree": 4, "disagree": 0}, "on_each_pair's_order": {"agree": 6, "disagree": 0}, "mean_difference": -21.6, "mean_absolute_difference_as_percent_of_the_mean_size": 4.0, "mean_absolute_difference_in_changes_between_members_as_percent_of_their_mean_size": 3.1}, "one-shot HSE06 against r²SCAN+rVV10": {"on_each_member's_sign": {"agree": 4, "disagree": 0}, "on_each_pair's_order": {"agree": 6, "disagree": 0}, "mean_difference": -160.0, "mean_absolute_difference_as_percent_of_the_mean_size": 29.7, "mean_absolute_difference_in_changes_between_members_as_percent_of_their_mean_size": 37.7}, "HSE06 against r²SCAN+rVV10": {"on_each_member's_sign": {"agree": 4, "disagree": 0}, "on_each_pair's_order": {"agree": 6, "disagree": 0}, "mean_difference": -160.0, "mean_absolute_difference_as_percent_of_the_mean_size": 29.7, "mean_absolute_difference_in_changes_between_members_as_percent_of_their_mean_size": 37.4}}}, {"quantity": "the film's gap, in eV", "methods_and_checks": ["Single points, in VASP unless another code is named, on r²SCAN+rVV10 structures that the learned potential PET-MAD searched, at 0 K with static nuclei. One-shot HSE06 is HSE06's energy and levels on r²SCAN+rVV10's orbitals, without self-consistency. The crystals' ionisation energies in HSE06, one-shot or self-consistent, against 9 from photoemission on oxides and GaN: 7% off on average (our mark is 10%), and 3 are too large in size; the changes between them are 71% off (mark 50%), and 24 of 27 go the right way. This missed our marks. A search with twice the effort, from another seed, found a lower form, by over 0.02 J/m², in 0 of 40 bare films that keep their phase. The largest gain was 0.00 J/m², or 0% of their mean surface energy. The records give the forms so found, but a film with no such start may have missed as much. One-shot gaps are wider than self-consistent ones by 10% in TiO2, 32% in CeO2, and within 5% of them in our other compounds that had both."], "members": [{"member": "2 layers", "note": "It has left its phase, as it was cut. DFT relaxed no start in that phase.", "r²SCAN+rVV10": 5.31, "one-shot HSE06": 6.58, "HSE06": 6.47}, {"member": "4 layers", "note": "It has left its phase, as it was cut. DFT relaxed no start in that phase.", "r²SCAN+rVV10": 4.92, "one-shot HSE06": 6.2, "HSE06": 6.08}, {"member": "6 layers", "note": "It has left its phase, as it was cut. DFT relaxed no start in that phase.", "r²SCAN+rVV10": 4.81, "one-shot HSE06": 6.09, "HSE06": 5.97}, {"member": "8 layers", "note": "It has left its phase, as it was cut. DFT relaxed no start in that phase.", "r²SCAN+rVV10": 4.76, "one-shot HSE06": 6.03, "HSE06": 5.91}], "agreement": {"margin": 0.05, "all methods": {"on_each_member's_sign": {"agree": 4, "disagree": 0}, "on_each_pair's_order": {"agree": 5, "disagree": 0, "too_close_to_tell": 1}}, "one-shot HSE06 against r²SCAN+rVV10": {"on_each_member's_sign": {"agree": 4, "disagree": 0}, "on_each_pair's_order": {"agree": 5, "disagree": 0, "too_close_to_tell": 1}, "mean_difference": 1.28, "mean_absolute_difference_as_percent_of_the_mean_size": 25.8, "mean_absolute_difference_in_changes_between_members_as_percent_of_their_mean_size": 2.3}, "HSE06 against r²SCAN+rVV10": {"on_each_member's_sign": {"agree": 4, "disagree": 0}, "on_each_pair's_order": {"agree": 5, "disagree": 0, "too_close_to_tell": 1}, "mean_difference": 1.16, "mean_absolute_difference_as_percent_of_the_mean_size": 23.4, "mean_absolute_difference_in_changes_between_members_as_percent_of_their_mean_size": 1.7}}}, {"quantity": "the mean strain of the free lattice, in per cent", "methods_and_checks": ["Single points, in VASP unless another code is named, on r²SCAN+rVV10 structures that the learned potential PET-MAD searched, at 0 K with static nuclei. One-shot HSE06 is HSE06's energy and levels on r²SCAN+rVV10's orbitals, without self-consistency. It hasn't been checked against measurements. A search with twice the effort, from another seed, found a lower form, by over 0.02 J/m², in 0 of 40 bare films that keep their phase. The largest gain was 0.00 J/m², or 0% of their mean surface energy. The records give the forms so found, but a film with no such start may have missed as much."], "members": [{"member": "2 layers", "note": "It has left its phase, as it was cut. DFT relaxed no start in that phase.", "r²SCAN+rVV10": -1.06}, {"member": "4 layers", "note": "It has left its phase, as it was cut. DFT relaxed no start in that phase.", "r²SCAN+rVV10": -0.62}, {"member": "6 layers", "note": "It has left its phase, as it was cut. DFT relaxed no start in that phase.", "r²SCAN+rVV10": -0.35}, {"member": "8 layers", "note": "It has left its phase, as it was cut. DFT relaxed no start in that phase.", "r²SCAN+rVV10": -0.22}]}, {"quantity": "the vacuum's level beside the polarisation's negative face, over that beside its positive one, in eV", "methods_and_checks": ["Single points, in VASP unless another code is named, on r²SCAN+rVV10 structures that the learned potential PET-MAD searched, at 0 K with static nuclei. One-shot HSE06 is HSE06's energy and levels on r²SCAN+rVV10's orbitals, without self-consistency. It hasn't been checked against measurements. A search with twice the effort, from another seed, found a lower form, by over 0.02 J/m², in 0 of 40 bare films that keep their phase. The largest gain was 0.00 J/m², or 0% of their mean surface energy. The records give the forms so found, but a film with no such start may have missed as much."], "members": [{"member": "2 layers", "note": "It has left its phase, as it was cut. DFT relaxed no start in that phase.", "r²SCAN+rVV10": 0.0, "r²SCAN": 0.0, "PBEsol": 0.0, "LDA": 0.0}, {"member": "4 layers", "note": "It has left its phase, as it was cut. DFT relaxed no start in that phase.", "r²SCAN+rVV10": 0.0, "r²SCAN": 0.0, "PBEsol": 0.0, "LDA": 0.0}, {"member": "6 layers", "note": "It has left its phase, as it was cut. DFT relaxed no start in that phase.", "r²SCAN+rVV10": -0.01, "r²SCAN": -0.01, "PBEsol": -0.01, "LDA": -0.01}, {"member": "8 layers", "note": "It has left its phase, as it was cut. DFT relaxed no start in that phase.", "r²SCAN+rVV10": -0.01, "r²SCAN": -0.01, "PBEsol": -0.01, "LDA": -0.01}], "agreement": {"margin": 0.05, "all methods": {"on_each_member's_sign": {"agree": 0, "disagree": 0, "too_close_to_tell": 4}, "on_each_pair's_order": {"agree": 0, "disagree": 0, "too_close_to_tell": 6}}, "r²SCAN against r²SCAN+rVV10": {"on_each_member's_sign": {"agree": 0, "disagree": 0, "too_close_to_tell": 4}, "on_each_pair's_order": {"agree": 0, "disagree": 0, "too_close_to_tell": 6}, "mean_difference": 0.0, "mean_absolute_difference_as_percent_of_the_mean_size": null, "mean_absolute_difference_in_changes_between_members_as_percent_of_their_mean_size": null}, "PBEsol against r²SCAN+rVV10": {"on_each_member's_sign": {"agree": 0, "disagree": 0, "too_close_to_tell": 4}, "on_each_pair's_order": {"agree": 0, "disagree": 0, "too_close_to_tell": 6}, "mean_difference": 0.0, "mean_absolute_difference_as_percent_of_the_mean_size": null, "mean_absolute_difference_in_changes_between_members_as_percent_of_their_mean_size": null}, "LDA against r²SCAN+rVV10": {"on_each_member's_sign": {"agree": 0, "disagree": 0, "too_close_to_tell": 4}, "on_each_pair's_order": {"agree": 0, "disagree": 0, "too_close_to_tell": 6}, "mean_difference": 0.0, "mean_absolute_difference_as_percent_of_the_mean_size": null, "mean_absolute_difference_in_changes_between_members_as_percent_of_their_mean_size": null}}}]}